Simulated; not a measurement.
{"material": "amorphous SiO₂/largely crystalline HfO₂ with an oxide layer of 50% Ga and 50% Sn, at 3.6×10¹⁴ cations/cm²", "family": "thinner and thicker dipole layers between amorphous silica and largely crystalline hafnia", "design": {"dopant": "Sn", "codopant": "Ga", "share": 50, "cations": 4}, "added_cations_1e14_per_cm2": {"Ga": 1.81, "Sn": 1.81}, "method": "Learned potentials made this structure. NEP89 quenched the two films, and PET-MAD relaxed them, and then, with every mass set to 25 u, melted the middle of the stack at 5000 K, held it at 3200 K for 4.5 ps, cooled it to 1400 K in 9 ps and then to 100 K, and relaxed it. r²SCAN at 500 eV (PAW, Γ point, dipole correction) then relaxed it for up to 12 steps, towards 0.12 eV/Å. Atoms tagged 0 stayed where the potentials put them, and those tagged 2 moved as one body. The undoped stacks' and crystalline oxides' values were calculated beforehand in the DFT code, with the same PAW files. A threshold shift is the vacuum step of a blank, which is the same stack with a layer of HfO₂, less this stack's. The blank's layer has as many cations as this one. What HSE06 adds to the blank is taken from a blank with eight. No cell was tested for whether bonds still join the silica to the hafnia.", "check_against_measurements": "At this dose the method failed its check. With La, Al and Y, mean shifts from the blank were 0.165 V off, where predicting no shift gives 0.166, though the three came out in the measured order. From the stack with no layer, which wasn't the check's zero, they were 0.05 V off. The measured values were interpolated or scaled from other doses, and the other elements and quantities are unchecked at this one. No measured shift was compared for Ga. No measured shift was compared for Sn.", "limits": "There is no silicon channel, gate metal or fixed charge, and the layer was put at the interface by hand. The potentials have no explicit long-range electrostatics. PET-MAD's energies favour large dipoles more than r²SCAN's do, so it probably exaggerates differences between layers. The slab's free faces can set its gap. The melt's height is fixed by an assumed volume for each oxide, which the added thickness mostly repeats.", "note": "This is one small glass. Its step scatters from glass to glass by 0.6 to 1.2 V, depending on the layer, so only the mean of many is a prediction. A state's shares are as the DFT code divides it among the atoms, and another division would give other shares.", "zero_of_the_shifts": "The blank only adds HfO₂ to HfO₂, which should shift nothing, yet its vacuum step lies 0.21 ± 0.05 V from that of the stack with no layer, for an unknown cause. So the zero of these shifts is unsure by about that much, and those from the blank were mostly more negative than the measured ones.", "threshold_shift_of_all_cells_V": {"mean": 0.028, "standard_error": 0.079, "cells": 119, "mean_from_the_stack_with_no_layer": 0.277}, "r2SCAN": {"vacuum_step_hafnia_less_silica_eV": -1.096, "slab_gap_eV": 3.072, "highest_filled_state_shares": {"O": 0.95, "Si": 0.01, "Hf": 0.03, "Ga": 0.0, "Sn": 0.0}, "lowest_empty_state_shares": {"O": 0.53, "Si": 0.06, "Hf": 0.01, "Ga": 0.0, "Sn": 0.39}, "threshold_shift_V": -0.723, "largest_force_left_eV_per_angstrom": 0.111, "dopants": {"Ga": {"effective_coordination_number": 3.96, "oxygen_bond_angstrom": 1.858, "share_of_its_oxygens_on_Si": 0.38, "share_of_its_oxygens_on_Hf": 0.75}, "Sn": {"effective_coordination_number": 4.66, "oxygen_bond_angstrom": 1.988, "share_of_its_oxygens_on_Si": 0.6, "share_of_its_oxygens_on_Hf": 0.6}}, "Si_O_Si_bridges": 39, "oxygens_on_one_Si": 17, "O_O_bonds": 0}, "structure_from_the_learned_potentials": {"cell_angstrom": [10.5, 10.5, 28.0], "elements": "O O O Si O O Si Si O O O O O O Si O O Si Si O O O Si O O Si Si Si Si O O O Si Si O O O O O O O O O Si O Si O O O O O O Si Si Si O Si O Si O Si O O Si O Si Si O O O O O O O Hf Hf O O O Hf O O O Hf O Hf Hf O O O O Hf O Hf O O Hf O Hf O Hf O O Hf O Hf O O O O O O Hf O O O O Hf Hf Hf O O O O O Hf O Hf O O O Hf Hf Hf O O Hf O Hf O O O O O O O O O O O Ga Ga O Sn Sn", "tags": "01010100010011000111100111110000001010000111001100110011100000001111001121211112211112222111111121111222212212222111221122211112121121122122112111111111111", "positions_angstrom": [[1.491, 1.993, 8.88], [2.433, 7.173, 10.121], [9.067, 2.102, 5.374], [7.584, 10.034, 11.54], [9.126, 8.83, 7.532], [3.334, 10.138, 17.661], [10.117, 4.784, 8.256], [3.852, 3.66, 6.543], [1.049, 8.034, 7.598], [4.749, 8.362, 10.411], [8.272, 7.332, 5.531], [5.706, 0.946, 8.101], [7.52, 2.222, 9.725], [0.534, 10.054, 9.071], [5.2, 6.271, 7.158], [8.322, 10.027, 5.336], [3.523, 3.583, 8.103], [1.132, 0.775, 9.932], [1.891, 6.727, 11.626], [0.464, 3.133, 13.935], [7.542, 2.537, 16.792], [2.605, 4.09, 5.63], [10.39, 8.672, 8.534], [10.272, 0.066, 14.206], [9.117, 6.254, 11.725], [7.789, 2.584, 11.28], [6.753, 1.725, 15.557], [9.982, 4.908, 11.393], [1.323, 4.971, 6.005], [8.034, 4.657, 5.728], [4.728, 7.453, 6.152], [4.507, 6.543, 8.605], [7.152, 0.854, 8.852], [3.943, 8.838, 6.447], [2.47, 4.438, 15.612], [4.949, 4.838, 6.453], [10.101, 4.672, 9.81], [9.481, 3.463, 7.552], [6.614, 1.457, 5.655], [8.233, 0.871, 7.633], [0.058, 4.29, 5.266], [7.296, 10.153, 9.928], [2.847, 3.497, 10.755], [3.738, 7.788, 9.293], [1.112, 4.947, 7.633], [1.286, 8.006, 5.986], [0.055, 1.18, 11.027], [2.619, 0.543, 10.598], [4.82, 10.1, 6.021], [6.773, 6.34, 7.419], [9.156, 3.48, 11.791], [9.908, 7.768, 9.767], [9.26, 3.594, 5.934], [5.319, 1.043, 6.511], [2.615, 3.077, 9.311], [3.191, 9.616, 12.627], [3.026, 0.625, 12.185], [9.29, 6.03, 7.616], [9.034, 8.709, 5.907], [0.013, 8.662, 5.258], [8.076, 6.075, 6.535], [2.578, 8.879, 5.597], [1.52, 6.485, 5.508], [8.101, 0.973, 6.01], [3.049, 7.067, 15.967], [3.817, 8.456, 15.589], [9.734, 7.752, 11.377], [8.806, 8.994, 11.821], [3.565, 8.89, 8.026], [4.25, 2.17, 6.114], [6.543, 3.354, 11.879], [6.319, 9.568, 12.381], [6.871, 5.483, 22.036], [8.656, 0.114, 17.471], [4.159, 5.72, 22.136], [6.837, 7.268, 16.379], [5.104, 8.514, 16.687], [8.173, 7.696, 17.851], [0.103, 7.204, 18.874], [4.276, 1.817, 22.175], [8.183, 0.368, 22.178], [1.76, 1.253, 12.98], [7.476, 4.163, 18.9], [9.748, 8.99, 18.476], [1.024, 5.306, 11.81], [6.94, 7.41, 21.35], [1.377, 3.676, 20.567], [5.237, 7.433, 22.569], [10.457, 3.6, 22.155], [5.465, 0.96, 16.106], [0.07, 9.157, 16.553], [2.408, 2.859, 14.138], [7.812, 8.4, 15.154], [10.234, 1.552, 12.977], [8.244, 1.458, 19.801], [3.189, 6.728, 12.629], [9.533, 9.19, 21.971], [2.579, 1.848, 15.833], [3.79, 5.812, 14.613], [2.486, 1.946, 18.344], [9.106, 2.094, 18.04], [7.999, 8.168, 22.742], [8.286, 6.293, 20.205], [9.149, 5.22, 21.73], [5.666, 2.066, 20.742], [1.588, 0.096, 16.747], [2.69, 2.226, 21.094], [4.869, 5.507, 20.321], [5.605, 0.265, 18.848], [2.305, 5.132, 21.573], [2.954, 0.109, 22.335], [8.458, 9.124, 20.261], [6.361, 3.988, 20.588], [7.992, 5.532, 16.65], [3.328, 9.733, 20.118], [2.34, 4.576, 18.778], [10.232, 6.88, 22.216], [4.148, 9.047, 21.805], [9.116, 5.761, 18.422], [4.42, 1.43, 17.733], [4.606, 3.767, 22.65], [5.467, 0.128, 22.296], [7.994, 3.407, 21.634], [4.921, 3.37, 17.908], [3.253, 7.33, 19.169], [1.598, 3.339, 17.196], [5.625, 5.636, 15.362], [9.36, 1.912, 21.512], [6.183, 3.058, 14.795], [0.181, 0.462, 22.123], [5.519, 6.033, 17.848], [6.348, 4.336, 16.885], [6.803, 0.227, 20.67], [4.472, 8.893, 18.65], [2.77, 9.611, 15.339], [2.852, 7.46, 22.031], [1.662, 0.33, 20.602], [0.228, 1.722, 16.875], [1.269, 6.937, 20.824], [5.774, 8.881, 20.402], [0.213, 2.06, 19.961], [10.461, 5.149, 20.19], [0.811, 8.906, 20.938], [7.814, 0.896, 14.714], [0.842, 10.232, 18.755], [3.899, 4.114, 13.467], [10.165, 3.996, 17.812], [8.095, 1.095, 12.006], [4.746, 7.892, 14.284], [4.18, 1.595, 12.806], [3.875, 5.666, 18.657], [5.325, 3.016, 13.127], [0.728, 7.83, 12.015], [8.966, 9.94, 15.525], [4.67, 8.45, 12.367]]}, "structure_after_r2SCAN": {"cell_angstrom": [10.5, 10.5, 28.0], "elements": "O O O Si O O Si Si O O O O O O Si O O Si Si O O O Si O O Si Si Si Si O O O Si Si O O O O O O O O O Si O Si O O O O O O Si Si Si O Si O Si O Si O O Si O Si Si O O O O O O O Hf Hf O O O Hf O O O Hf O Hf Hf O O O O Hf O Hf O O Hf O Hf O Hf O O Hf O Hf O O O O O O Hf O O O O Hf Hf Hf O O O O O Hf O Hf O O O Hf Hf Hf O O Hf O Hf O O O O O O O O O O O Ga Ga O Sn Sn", "tags": "01010100010011000111100111110000001010000111001100110011100000001111001121211112211112222111111121111222212212222111221122211112121121122122112111111111111", "positions_angstrom": [[1.491, 1.993, 8.88], [2.38, 7.192, 10.08], [9.067, 2.102, 5.374], [7.53, 10.079, 11.538], [9.126, 8.83, 7.532], [3.029, 10.431, 17.638], [10.117, 4.784, 8.256], [3.852, 3.66, 6.543], [1.049, 8.034, 7.598], [4.685, 8.371, 10.435], [8.272, 7.332, 5.531], [5.706, 0.946, 8.101], [7.467, 2.242, 9.698], [0.534, 10.046, 9.087], [5.2, 6.271, 7.158], [8.322, 10.027, 5.336], [3.523, 3.583, 8.103], [1.084, 0.799, 9.934], [1.819, 6.787, 11.586], [0.338, 3.299, 13.819], [7.294, 2.797, 16.786], [2.605, 4.09, 5.63], [10.39, 8.672, 8.534], [9.987, 0.238, 14.158], [9.049, 6.296, 11.708], [7.679, 2.628, 11.254], [6.51, 1.989, 15.551], [9.919, 4.95, 11.385], [1.323, 4.971, 6.005], [8.034, 4.657, 5.728], [4.728, 7.453, 6.152], [4.507, 6.543, 8.605], [7.152, 0.854, 8.852], [3.943, 8.838, 6.447], [2.231, 4.629, 15.532], [4.949, 4.838, 6.453], [10.079, 4.689, 9.81], [9.481, 3.463, 7.552], [6.614, 1.457, 5.655], [8.233, 0.871, 7.633], [0.058, 4.29, 5.266], [7.289, 10.159, 9.918], [2.784, 3.579, 10.73], [3.717, 7.786, 9.288], [1.112, 4.947, 7.633], [1.286, 8.006, 5.986], [-0.03, 1.246, 10.968], [2.544, 0.598, 10.65], [4.82, 10.1, 6.021], [6.773, 6.34, 7.419], [9.04, 3.539, 11.753], [9.864, 7.779, 9.755], [9.26, 3.594, 5.934], [5.319, 1.043, 6.511], [2.59, 3.1, 9.3], [3.142, 9.738, 12.681], [2.921, 0.736, 12.236], [9.29, 6.03, 7.616], [9.034, 8.709, 5.907], [0.013, 8.662, 5.258], [8.076, 6.075, 6.535], [2.578, 8.879, 5.597], [1.52, 6.485, 5.508], [8.101, 0.973, 6.01], [2.808, 7.265, 15.938], [3.554, 8.665, 15.568], [9.67, 7.792, 11.362], [8.73, 9.018, 11.817], [3.565, 8.89, 8.026], [4.25, 2.17, 6.114], [6.409, 3.38, 11.812], [6.231, 9.663, 12.354], [6.553, 5.771, 22.001], [8.367, 0.382, 17.429], [3.841, 6.008, 22.101], [6.542, 7.512, 16.343], [4.812, 8.781, 16.685], [7.865, 7.98, 17.814], [-0.2, 7.483, 18.838], [3.958, 2.106, 22.141], [7.865, 0.657, 22.143], [1.633, 1.336, 13.011], [7.192, 4.459, 18.882], [9.434, 9.248, 18.458], [0.96, 5.37, 11.796], [6.623, 7.699, 21.315], [1.059, 3.964, 20.532], [4.92, 7.721, 22.534], [10.139, 3.889, 22.12], [5.182, 1.286, 16.091], [-0.231, 9.398, 16.531], [2.269, 3.009, 14.113], [7.53, 8.626, 15.104], [10.13, 1.684, 12.908], [7.928, 1.736, 19.769], [3.092, 6.847, 12.61], [9.216, 9.479, 21.936], [2.368, 2.062, 15.849], [3.557, 5.991, 14.601], [2.178, 2.258, 18.344], [8.866, 2.323, 18.023], [7.682, 8.457, 22.708], [7.968, 6.582, 20.17], [8.831, 5.508, 21.695], [5.348, 2.355, 20.708], [1.291, 0.327, 16.716], [2.372, 2.515, 21.059], [4.552, 5.796, 20.286], [5.28, 0.553, 18.816], [1.987, 5.421, 21.538], [2.636, 0.398, 22.3], [8.14, 9.412, 20.226], [6.043, 4.277, 20.553], [7.712, 5.798, 16.635], [3.004, 10.018, 20.089], [2.037, 4.875, 18.719], [9.914, 7.168, 22.181], [3.831, 9.335, 21.77], [8.82, 6.024, 18.403], [4.099, 1.723, 17.7], [4.288, 4.056, 22.615], [5.149, 0.416, 22.261], [7.676, 3.696, 21.599], [4.65, 3.649, 17.943], [2.938, 7.622, 19.141], [1.308, 3.607, 17.147], [5.371, 5.836, 15.363], [9.043, 2.2, 21.478], [6.01, 3.316, 14.741], [-0.136, 0.751, 22.088], [5.244, 6.315, 17.831], [6.098, 4.586, 16.911], [6.485, 0.516, 20.635], [4.157, 9.189, 18.633], [2.486, 9.804, 15.323], [2.534, 7.749, 21.996], [1.345, 0.619, 20.567], [-0.031, 1.98, 16.805], [0.951, 7.226, 20.789], [5.456, 9.17, 20.368], [-0.113, 2.351, 19.917], [10.14, 5.431, 20.15], [0.493, 9.195, 20.904], [7.522, 1.106, 14.711], [0.518, 10.527, 18.714], [3.742, 4.292, 13.445], [9.886, 4.255, 17.774], [8.011, 1.148, 11.984], [4.558, 8.077, 14.316], [4.032, 1.762, 12.828], [3.579, 5.966, 18.613], [5.17, 3.204, 13.086], [0.668, 7.896, 11.978], [8.675, 10.163, 15.493], [4.588, 8.547, 12.376]]}, "run_times": ["melt and quench of 2 cells with the learned potential PET-MAD, 64 runs (155 atoms): 1,915 to 4,981 s each on 4 vCPUs (AMD EPYC, Intel Xeon).", "r²SCAN relaxation, 128 runs (155 atoms): 108 to 999 s each on 16 vCPUs (AMD EPYC, Intel Xeon).", "HSE06 single point, 4 runs (155 atoms): 549 to 798 s each on 16 vCPUs (AMD EPYC, Intel Xeon)."]}